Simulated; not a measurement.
{"formula": "C20H17F5N2O2", "space_group": "P1", "property": "band gap", "method": {"name": "HSE06, without phonons or spin–orbit coupling, but for the values that name the coupling", "program": "dft", "known_error": "In our tests on crystals of molecules or rare-gas atoms, HSE06's gap was 2 to 4.6 eV narrower than our G₀W₀'s and 3.8 narrower than one measured band gap, though 0.3 above one edge of absorption."}, "notes": ["Coordinates of k are in the reciprocal axes of the conventional cell."], "caution": "The crystal's structure or ground state is in some doubt; see the notes after the results.", "values": {"band_gap_eV": 5.32, "gap_type": "indirect, but nearly direct", "valence_top_at": "zone-boundary point k = (0, 0.5, 0)", "conduction_bottom_at": "Γ", "least_direct_gap_eV": 5.34, "least_direct_gap_at": "Γ", "band_gap_with_spin_orbit_eV": 5.32}, "structure": {"cell": {"a": 5.772, "b": 6.657, "c": 11.336, "alpha": 101.12, "beta": 88.68, "gamma": 92.41}, "sites": [["C", "1a", 0, 0, 0], ["C", "1a", -0.0228, 0.9258, 0.558], ["C", "1a", -0.0375, 0.213, 0.3251], ["C", "1a", 0.0273, 0.521, 0.733], ["C", "1a", 0.0449, 0.9149, 0.4241], ["C", "1a", 0.4943, 0.1184, 0.8187], ["C", "1a", 0.5358, 0.5054, 0.5225], ["C", "1a", 0.5758, 0.8218, 0.9184], ["C", "1a", 0.577, 0.1046, 0.6865], ["C", "1a", 0.5449, 0.0433, 0.2387], ["C", "1a", 0.6451, 0.0115, 0.8914], ["C", "1a", 0.6221, 0.2286, 0.211], ["C", "1a", 0.7149, 0.7231, 0.9864], ["C", "1a", 0.6791, -0.0548, 0.3084], ["C", "1a", 0.7479, 0.8167, 0.5726], ["C", "1a", 0.8107, 0.2107, 0.6768], ["C", "1a", 0.8592, 0.0994, 0.9336], ["C", "1a", 0.8353, 0.3121, 0.2529], ["C", "1a", 0.9283, 0.8113, 0.0268], ["C", "1a", 0.8916, 0.0263, 0.3548], ["H", "1a", 0.0374, 0.7344, 0.0792], ["H", "1a", -0.0089, 0.6767, 0.7773], ["H", "1a", 0.049, 0.7542, 0.3801], ["H", "1a", 0.085, 0.5145, 0.6403], ["H", "1a", 0.113, 0.8433, 0.5929], ["H", "1a", 0.1652, 0.0707, 0.0317], ["H", "1a", 0.1598, 0.4581, 0.7814], ["H", "1a", 0.2207, 0.981, 0.4232], ["H", "1a", 0.3182, 0.0511, 0.8151], ["H", "1a", 0.4055, 0.5701, 0.4743], ["H", "1a", 0.4098, 0.7523, 0.8866], ["H", "1a", 0.4484, 0.1864, 0.646], ["H", "1a", 0.478, 0.5113, 0.6151], ["H", "1a", 0.4855, 0.2807, 0.8598], ["H", "1a", 0.5695, 0.3492, 0.4781], ["H", "1a", 0.6569, 0.577, 1.0078], ["H", "1a", 0.9144, 0.2486, 0.9154], ["O", "1a", 0.7518, 0.6181, 0.5198], ["O", "1a", 0.8125, 0.406, 0.7362], ["N", "1a", -0.0096, 0.1361, 0.6214], ["N", "1a", 0.5667, 0.8926, 0.6255], ["F", "1a", -0.0799, 0.4836, 0.2209], ["F", "1a", 0.1674, 0.3009, 0.3626], ["F", "1a", 0.3435, -0.0432, 0.1964], ["F", "1a", 0.4947, 0.3229, 0.1435], ["F", "1a", 0.5976, 0.7624, 0.3266]], "relaxed_in": "r²SCAN+rVV10", "starting_structure": "a measured one from the Crystallography Open Database"}, "ground_state": {"method": "r²SCAN+rVV10", "program": "dft", "energy_above_hull_meV_per_atom": 336, "band_gap_eV": 4.16, "magnetic_order": "none"}, "notes_on_the_results": {"notes": ["Spin–orbit coupling doesn't change the gap in r²SCAN on this structure, and so is taken not to change HSE06's.", "The remaining notes are on the crystal's structure and ground state.", "The crystal's relaxation moved far from the starting structure.", "Its volume ends 12% smaller and its cell's b ends 11% shorter than in the measured structure from which it began. The calculation leaves out thermal and zero-point expansion."]}, "run_times": {"this_property": ["HSE06 single point with band energies (46 atoms, 18 k-points, bands at 8 k-points): 42 s on 16 vCPUs (AMD EPYC).", "r²SCAN single point, 2 runs (46 atoms): 9 s (24 k-points) and 26 s (100 k-points) on 16 vCPUs (AMD EPYC).", "r²SCAN single point with band energies, 2 runs (46 atoms, 24 k-points): 17 s (bands at 22 k-points) and 33 s (bands at 107 k-points) on 16 vCPUs (AMD EPYC).", "r²SCAN+SOC single point with band energies (46 atoms, 24 k-points, with a search for the band edges over many further k-points): 1.7 min on 16 vCPUs (AMD EPYC).", "Together these used 61 vCPU-minutes.", "Of these, the runs added for a study of the band edges with spin–orbit coupling (methods run: r²SCAN, r²SCAN+SOC) used 50 vCPU-minutes.", "A calculation may also rest on runs that weren't added for it."]}}